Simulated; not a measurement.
{"case": "As in place of N at the interface of Al₀.₂₅Ga₀.₇₅N on GaN(0001)", "method": "The results below are calculated by density functional theory, and not measured. Each follows the name of its functional. The learned potential PET-MAD relaxed 94 starting structures. From its lowest, r²SCAN in our DFT code (PAW, 500 eV, Gaussian smearing of 0.1 eV) relaxed 9 to 0.02 eV/Å on a shifted 4×4 k-mesh, and gave the listed sites' values on 8×8. The cell keeps the clean superlattice's size. HSE06, also in our DFT code, ran on the whole cell at r²SCAN's structures. Its value is its difference from r²SCAN on 4×4, added to r²SCAN's. Taking that on 3×3 instead moves the energies and shifts that are given by up to 0.01 eV. Band edges are the bulk crystal's in the same functional, placed in the cell by the potential at its atoms. For the lower density, only each region's lowest site, and any undistorted rival of a distorted one, were relaxed again by r²SCAN in a wider cell, with spin where they had it and values on 3×3. The meshes leave a change of under about 0.03 eV between the densities unresolved. A site has spin only where a moment is given. Nothing has spin–orbit coupling.", "check_against_measurements": "Eight partition energies, of B, P and As between Si or Ge and SiGe and of Be and Zn at junctions on GaAs and InP, were compared with values worked out from measured concentrations, after scaling to the measured alloy where that differed. r²SCAN had the preferred side right in all eight and missed them by 0.05 eV (root mean square), and HSE06 by 0.07 eV, against 0.12 eV for guessing no preference. Arsenic was tested only against Ge, and the values on Si are means over two ordered alloys, of which that with 25% Ge gave P no preference. No measurement tested the segregation energies to the interface itself, the shifts, the offsets, any interstitial, any other dopant or host, or any other sort of junction.", "numerical_checks": "In 13 cases at such junctions, r²SCAN single points in VASP came within 0.02 eV of our DFT code's for one segregation energy each and any shift, and a finer k-mesh moved those by up to 0.02 eV. A longer search found no lower site for that energy. In eight more, with Li, Na, Cu, Br, Tl, Pb, Sc and Cd, r²SCAN in VASP came within 0.03 eV.", "limits": "This is one ordered interface at 0 K, with one dopant atom in each cell. It has no steps, dislocations, vacancies, clusters or second phases, which can dominate a real sample, and nothing tests whether so much of the dopant would dissolve.", "interface": "Calculated figures here are r²SCAN's, unless another method is named. The cell is a coherent (0001) superlattice of 23 Å of GaN and 23 Å of Al₀.₂₅Ga₀.₇₅N, in the wurtzite structure, at r²SCAN's lattice constant of GaN (a = 3.183 Å). The Al₀.₂₅Ga₀.₇₅N is stretched by 0.7% in the plane. The Al₀.₂₅Ga₀.₇₅N is an ordered stand-in for the random alloy, in which every N has one Al and three Ga neighbours. The two interfaces have opposite polarisation charges, and the doped one, in the cell's middle, has the Al₀.₂₅Ga₀.₇₅N on the Ga-polar face. In the clean cell no carriers screen those charges, so an electron's energy changes by −0.09 eV/nm upwards through the GaN and by +0.09 through the Al₀.₂₅Ga₀.₇₅N. These fields depend on the layers' thicknesses, and a dopant's carriers can screen them. The atoms and the period were relaxed in r²SCAN from the ideal lattice's sites. No intermixed or stepped interface was tried, and there are no dislocations.", "definitions": "The segregation energy is that of the cell with As on the lowest site found at the interface, less that with it on the lowest found in one side's interior, both in place of N. It is negative where the dopant prefers the interface, which reaches from about 4.4 Å under the boundary to 2.6 Å over it. The boundary is the height at which GaN, below, meets Al₀.₂₅Ga₀.₇₅N. The energies in sites count from that lowest site at the interface. Every cell is neutral and has one dopant, so in an interior too the dopants form a sheet. Its carriers can pass to the other side, 1 to 2 nm away, so that reference isn't a bulk crystal's at a set Fermi level. The shift is the rise that the dopant gives to the bands of Al₀.₂₅Ga₀.₇₅N against those of GaN, from the electrostatic potential at each side's deep atoms, followed along its slope to the boundary. Only one of the cell's two interfaces is doped. An offset is the edge of Al₀.₂₅Ga₀.₇₅N less that of GaN. It wasn't tried in place of Ga or Al or as an interstitial, where it may lie lower.", "dopant_density_in_1e14_per_cm2": 2.85, "segregation_energy_eV": {"from the interior of GaN": {"r2SCAN": -0.02, "HSE06": -0.02}, "from the interior of Al₀.₂₅Ga₀.₇₅N": {"r2SCAN": -0.37, "HSE06": -0.33}}, "band_offset_shift_eV": {"r2SCAN": -0.2, "HSE06": -0.21}, "lowest_site_at_the_interface": {"relaxed_in": "r2SCAN", "place": "the fourth atomic layer of GaN", "sort": "in place of N", "height_over_the_boundary_A": -4.3, "neighbours": "4 Ga at 2.20 to 2.26 Å", "replaces_atom": 59}, "partition_energy_eV": {"inside Al₀.₂₅Ga₀.₇₅N less inside GaN": {"r2SCAN": 0.35, "HSE06": 0.31}}, "band_offsets_eV": {"r2SCAN": {"clean": {"valence": -0.21, "conduction": 0.32}, "doped": {"valence": -0.41, "conduction": 0.12}}, "HSE06": {"clean": {"valence": -0.21, "conduction": 0.3}, "doped": {"valence": -0.42, "conduction": 0.09}}}, "at_a_lower_density_in_r2SCAN": {"dopant_density_in_1e14_per_cm2": 0.71, "segregation_energy_eV": {"from the interior of GaN": -0.02, "from the interior of Al₀.₂₅Ga₀.₇₅N": -0.32}, "band_offset_shift_eV": -0.06, "neighbours_at_the_interface": "4 Ga at 2.25 to 2.27 Å"}, "sites": [{"relaxed_in": "r2SCAN", "place": "the interior of GaN", "sort": "in place of N", "height_over_the_boundary_A": -12.1, "neighbours": "4 Ga at 2.20 to 2.25 Å", "replaces_atom": 33, "counts_as_the_interface": false, "energy_eV": {"r2SCAN": 0.02, "HSE06": 0.02}}, {"relaxed_in": "r2SCAN", "place": "the sixth atomic layer of GaN", "sort": "in place of N", "height_over_the_boundary_A": -6.9, "neighbours": "4 Ga at 2.20 to 2.25 Å", "replaces_atom": 49, "counts_as_the_interface": false, "energy_eV": {"r2SCAN": 0.02}}, {"relaxed_in": "r2SCAN", "place": "the fourth atomic layer of GaN", "sort": "in place of N", "height_over_the_boundary_A": -4.3, "neighbours": "4 Ga at 2.20 to 2.26 Å", "replaces_atom": 59, "counts_as_the_interface": true, "energy_eV": {"r2SCAN": 0.0, "HSE06": 0.0}, "band_offset_shift_eV": {"r2SCAN": -0.2, "HSE06": -0.21}}, {"relaxed_in": "r2SCAN", "place": "the second atomic layer of GaN", "sort": "in place of N", "height_over_the_boundary_A": -1.7, "neighbours": "4 Ga at 2.20 to 2.25 Å", "replaces_atom": 67, "counts_as_the_interface": true, "energy_eV": {"r2SCAN": 0.04}, "band_offset_shift_eV": {"r2SCAN": -0.17}}, {"relaxed_in": "r2SCAN", "place": "the second atomic layer of GaN", "sort": "in place of N", "height_over_the_boundary_A": -1.7, "neighbours": "4 Ga at 2.20 to 2.25 Å", "replaces_atom": 65, "counts_as_the_interface": true, "energy_eV": {"r2SCAN": 0.01, "HSE06": 0.01}, "band_offset_shift_eV": {"r2SCAN": -0.17, "HSE06": -0.18}}, {"relaxed_in": "r2SCAN", "place": "the first atomic layer of Al₀.₂₅Ga₀.₇₅N", "sort": "in place of N", "height_over_the_boundary_A": 0.8, "neighbours": "4 Ga at 2.20 to 2.25 Å", "replaces_atom": 75, "counts_as_the_interface": true, "energy_eV": {"r2SCAN": 0.12}, "band_offset_shift_eV": {"r2SCAN": -0.18}}, {"relaxed_in": "r2SCAN", "place": "the interior of Al₀.₂₅Ga₀.₇₅N", "sort": "in place of N", "height_over_the_boundary_A": 11.1, "neighbours": "3 Ga at 2.21 Å and 1 Al at 2.26 Å", "replaces_atom": 107, "counts_as_the_interface": false, "energy_eV": {"r2SCAN": 0.44}}, {"relaxed_in": "r2SCAN", "place": "the interior of Al₀.₂₅Ga₀.₇₅N", "sort": "in place of N", "height_over_the_boundary_A": 11.1, "neighbours": "3 Ga at 2.20 to 2.25 Å and 1 Al at 2.21 Å", "replaces_atom": 105, "counts_as_the_interface": false, "energy_eV": {"r2SCAN": 0.37, "HSE06": 0.33}}], "change_in_an_electrons_potential_energy": {"about": "In r²SCAN, with the dopant on that lowest site: the median over the other atoms in slices of 4 Å, against the deep atoms of GaN.", "height_over_the_boundary_A": [-22, -18, -14, -10, -6, -2, 2, 6, 10, 14, 18, 22], "eV": [-0.03, -0.02, -0.01, 0.01, 0.1, -0.14, -0.14, -0.12, -0.09, -0.08, -0.05, -0.04]}, "structures": {"about": "Cartesian positions in Å, both relaxed in r²SCAN. The doped one has the lowest site at the interface, and began from PET-MAD's relaxed structure. Atoms count from 1.", "cell": [[6.3656, 0.0, 0.0], [-3.1828, 5.5127, 0.0], [0.0, 0.0, 46.383]], "boundary_z": 23.05, "clean": ["N -0.001 1.840 0.713", "N -1.591 4.593 0.712", "N 3.182 1.838 0.668", "N 1.589 4.593 0.713", "Ga 1.595 0.922 1.338", "Ga 4.768 0.922 1.338", "Ga -0.001 3.675 1.350", "Ga 3.181 3.670 1.338", "N 1.592 0.920 3.293", "N 4.771 0.920 3.293", "N -0.001 3.675 3.301", "N 3.181 3.673 3.293", "Ga -0.001 1.837 3.931", "Ga -1.594 4.595 3.931", "Ga 3.181 1.838 3.934", "Ga 1.591 4.595 3.931", "N -0.001 1.837 5.886", "N -1.593 4.594 5.886", "N 3.181 1.838 5.888", "N 1.591 4.594 5.886", "Ga 1.590 0.919 6.523", "Ga 4.773 0.919 6.524", "Ga -0.001 3.675 6.521", "Ga 3.181 3.676 6.523", "N 1.590 0.919 8.478", "N 4.773 0.919 8.478", "N -0.002 3.675 8.477", "N 3.181 3.675 8.478", "Ga -0.001 1.838 9.114", "Ga -1.593 4.594 9.114", "Ga 3.181 1.838 9.114", "Ga 1.590 4.594 9.114", "N -0.001 1.838 11.069", "N -1.593 4.594 11.069", "N 3.182 1.838 11.069", "N 1.590 4.594 11.069", "Ga 1.590 0.919 11.705", "Ga 4.773 0.919 11.706", "Ga -0.002 3.675 11.706", "Ga 3.181 3.675 11.705", "N 1.590 0.919 13.660", "N 4.773 0.919 13.660", "N -0.001 3.676 13.660", "N 3.181 3.676 13.660", "Ga -0.001 1.838 14.297", "Ga -1.593 4.594 14.297", "Ga 3.182 1.838 14.297", "Ga 1.590 4.594 14.297", "N -0.001 1.838 16.252", "N -1.592 4.594 16.251", "N 3.181 1.838 16.251", "N 1.590 4.594 16.252", "Ga 1.590 0.919 16.888", "Ga 4.773 0.919 16.888", "Ga -0.001 3.676 16.890", "Ga 3.181 3.676 16.888", "N 1.590 0.919 18.842", "N 4.773 0.919 18.842", "N -0.001 3.676 18.845", "N 3.181 3.676 18.842", "Ga -0.001 1.837 19.480", "Ga -1.594 4.595 19.480", "Ga 3.181 1.838 19.478", "Ga 1.591 4.595 19.480", "N -0.001 1.835 21.436", "N -1.595 4.596 21.436", "N 3.181 1.838 21.430", "N 1.593 4.596 21.436", "Ga 1.592 0.920 22.075", "Ga 4.771 0.920 22.074", "Ga -0.001 3.675 22.064", "Ga 3.182 3.674 22.075", "N 1.621 0.937 24.034", "N 4.742 0.937 24.034", "N -0.001 3.675 24.010", "N 3.182 3.640 24.034", "Ga -0.001 1.838 24.651", "Ga -1.592 4.594 24.651", "Al 3.182 1.838 24.638", "Ga 1.590 4.594 24.651", "N 0.000 1.873 26.607", "N -1.561 4.576 26.607", "N 3.182 1.838 26.532", "N 1.560 4.576 26.607", "Ga 1.597 0.923 27.211", "Ga 4.767 0.923 27.212", "Al 0.000 3.675 27.207", "Ga 3.182 3.668 27.211", "N 1.624 0.938 29.168", "N 4.741 0.938 29.168", "N 0.000 3.675 29.098", "N 3.182 3.637 29.168", "Ga 0.000 1.844 29.773", "Ga -1.586 4.591 29.772", "Al 3.183 1.838 29.773", "Ga 1.586 4.591 29.773", "N 0.000 1.875 31.730", "N -1.559 4.575 31.729", "N 3.183 1.838 31.663", "N 1.559 4.575 31.730", "Ga 1.597 0.922 32.336", "Ga 4.769 0.922 32.336", "Al 0.000 3.675 32.334", "Ga 3.183 3.669 32.336", "N 1.624 0.938 34.292", "N 4.742 0.938 34.292", "N 0.000 3.675 34.224", "N 3.183 3.638 34.292", "Ga 0.000 1.844 34.898", "Ga -1.586 4.591 34.898", "Al 3.183 1.838 34.897", "Ga 1.586 4.591 34.898", "N 0.000 1.876 36.855", "N -1.559 4.575 36.855", "N 3.183 1.838 36.787", "N 1.559 4.575 36.855", "Ga 1.596 0.922 37.460", "Ga 4.769 0.922 37.460", "Al 0.000 3.675 37.459", "Ga 3.182 3.669 37.460", "N 1.623 0.938 39.417", "N 4.742 0.938 39.417", "N 0.000 3.676 39.350", "N 3.182 3.638 39.417", "Ga 0.000 1.844 40.023", "Ga -1.586 4.591 40.023", "Al 3.182 1.838 40.020", "Ga 1.586 4.591 40.023", "N -0.001 1.876 41.980", "N -1.559 4.575 41.980", "N 3.182 1.838 41.909", "N 1.558 4.575 41.980", "Ga 1.597 0.923 42.584", "Ga 4.767 0.923 42.584", "Al -0.001 3.675 42.585", "Ga 3.182 3.668 42.584", "N 1.625 0.939 44.540", "N 4.738 0.939 44.540", "N -0.001 3.675 44.478", "N 3.182 3.635 44.540", "Ga -0.001 1.842 45.144", "Ga -1.589 4.592 45.143", "Al 3.182 1.838 45.152", "Ga 1.587 4.592 45.144"], "doped": ["N 0.000 1.838 0.681", "N -1.590 4.592 0.681", "N 3.183 1.836 0.637", "N 1.590 4.592 0.681", "Ga 1.597 0.920 1.299", "Ga 4.769 0.920 1.299", "Ga 0.000 3.674 1.310", "Ga 3.183 3.668 1.299", "N 1.594 0.918 3.248", "N 4.772 0.918 3.248", "N 0.000 3.674 3.255", "N 3.183 3.671 3.248", "Ga 0.000 1.835 3.878", "Ga -1.592 4.593 3.878", "Ga 3.183 1.836 3.882", "Ga 1.592 4.593 3.878", "N 0.000 1.835 5.826", "N -1.592 4.592 5.826", "N 3.183 1.836 5.830", "N 1.592 4.592 5.826", "Ga 1.590 0.916 6.456", "Ga 4.776 0.916 6.456", "Ga 0.000 3.673 6.455", "Ga 3.183 3.675 6.456", "N 1.589 0.916 8.404", "N 4.776 0.916 8.404", "N 0.000 3.673 8.404", "N 3.183 3.676 8.404", "Ga 0.000 1.837 9.036", "Ga -1.590 4.591 9.037", "Ga 3.183 1.836 9.023", "Ga 1.590 4.591 9.036", "N 0.000 1.838 10.987", "N -1.590 4.591 10.987", "N 3.182 1.836 10.965", "N 1.589 4.591 10.987", "Ga 1.599 0.922 11.605", "Ga 4.766 0.922 11.604", "Ga 0.000 3.673 11.628", "Ga 3.182 3.664 11.605", "N 1.607 0.926 13.548", "N 4.757 0.926 13.548", "N -0.001 3.673 13.590", "N 3.182 3.655 13.548", "Ga -0.001 1.801 14.170", "Ga -1.622 4.609 14.170", "Ga 3.182 1.836 14.245", "Ga 1.621 4.610 14.169", "N -0.001 1.782 16.106", "N -1.639 4.620 16.106", "N 3.182 1.836 16.229", "N 1.638 4.620 16.105", "Ga 1.579 0.911 16.864", "Ga 4.785 0.911 16.863", "Ga -0.001 3.674 16.480", "Ga 3.182 3.688 16.864", "N 1.587 0.916 18.852", "N 4.778 0.917 18.852", "As 0.000 3.676 18.735", "N 3.182 3.679 18.852", "Ga 0.000 1.662 19.628", "Ga -1.745 4.682 19.628", "Ga 3.183 1.837 19.501", "Ga 1.744 4.683 19.629", "N -0.001 1.801 21.569", "N -1.624 4.613 21.569", "N 3.182 1.838 21.489", "N 1.623 4.613 21.569", "Ga 1.607 0.929 22.199", "Ga 4.757 0.929 22.199", "Ga 0.000 3.675 22.112", "Ga 3.182 3.656 22.199", "N 1.629 0.941 24.145", "N 4.736 0.941 24.145", "N -0.001 3.676 24.075", "N 3.182 3.632 24.145", "Ga -0.001 1.845 24.735", "Ga -1.586 4.591 24.735", "Al 3.182 1.838 24.751", "Ga 1.585 4.591 24.734", "N -0.001 1.876 26.686", "N -1.559 4.576 26.686", "N 3.182 1.838 26.630", "N 1.558 4.576 26.686", "Ga 1.595 0.922 27.288", "Ga 4.770 0.922 27.288", "Al 0.000 3.676 27.285", "Ga 3.182 3.671 27.288", "N 1.623 0.938 29.237", "N 4.742 0.938 29.237", "N 0.000 3.676 29.169", "N 3.182 3.639 29.237", "Ga 0.000 1.844 29.835", "Ga -1.586 4.591 29.835", "Al 3.182 1.838 29.833", "Ga 1.586 4.591 29.835", "N 0.000 1.876 31.785", "N -1.559 4.576 31.785", "N 3.183 1.838 31.717", "N 1.558 4.576 31.785", "Ga 1.597 0.922 32.383", "Ga 4.769 0.922 32.383", "Al 0.000 3.676 32.382", "Ga 3.183 3.669 32.383", "N 1.624 0.938 34.333", "N 4.742 0.938 34.333", "N 0.000 3.676 34.266", "N 3.183 3.638 34.333", "Ga 0.000 1.844 34.931", "Ga -1.586 4.591 34.931", "Al 3.183 1.838 34.930", "Ga 1.586 4.591 34.931", "N 0.000 1.875 36.880", "N -1.559 4.575 36.880", "N 3.183 1.838 36.814", "N 1.559 4.575 36.880", "Ga 1.597 0.922 37.478", "Ga 4.769 0.922 37.478", "Al 0.000 3.675 37.478", "Ga 3.183 3.669 37.478", "N 1.624 0.937 39.428", "N 4.742 0.937 39.428", "N 0.000 3.675 39.362", "N 3.183 3.637 39.428", "Ga 0.000 1.843 40.027", "Ga -1.586 4.590 40.027", "Al 3.183 1.837 40.024", "Ga 1.586 4.590 40.027", "N 0.000 1.875 41.977", "N -1.558 4.574 41.977", "N 3.183 1.837 41.907", "N 1.559 4.574 41.977", "Ga 1.598 0.922 42.574", "Ga 4.768 0.922 42.574", "Al 0.000 3.674 42.575", "Ga 3.183 3.667 42.574", "N 1.627 0.938 44.523", "N 4.740 0.938 44.523", "N 0.000 3.674 44.461", "N 3.183 3.634 44.523", "Ga 0.000 1.841 45.119", "Ga -1.587 4.591 45.119", "Al 3.183 1.836 45.128", "Ga 1.588 4.591 45.119"]}, "run_times": ["r²SCAN relaxation in our DFT code, 10 runs (144 atoms): 77 to 233 s each on 16 vCPUs (AMD EPYC).", "search of the dopant's sites with the learned potential PET-MAD (144 atoms): 191 s on 16 vCPUs (Intel Xeon).", "r²SCAN single point in our DFT code, 19 runs (144 atoms): 48 to 536 s each on 16 vCPUs (AMD EPYC, Intel Xeon).", "run in our DFT code that needed a larger machine (144 atoms): 211 s on 16 vCPUs (AMD EPYC).", "HSE06 single point in our DFT code (144 atoms): 93 s on 60 vCPUs (AMD EPYC).", "HSE06 single point in our DFT code, 8 runs (144 atoms): 109 to 213 s each on 32 vCPUs (AMD EPYC).", "HSE06 single point in our DFT code (144 atoms): 199 s on 16 vCPUs (AMD EPYC).", "r²SCAN relaxation in our DFT code, 4 runs (576 atoms): 227 to 1,129 s each on 32 vCPUs (AMD EPYC, Intel Xeon).", "r²SCAN single point in our DFT code, 4 runs (576 atoms): 335 to 1,515 s each on 60 vCPUs (Intel Xeon).", "r²SCAN band edges of a bulk crystal in our DFT code, 4 runs (4 to 16 atoms): 6 to 23 s each on 16 vCPUs (AMD EPYC).", "HSE06 band edges of a bulk crystal in our DFT code, 2 runs (4 to 16 atoms): 10 to 40 s each on 16 vCPUs (AMD EPYC)."]}